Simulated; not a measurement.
{"formula": "MgIn2Ga", "space_group": "P4/mmm", "property": "electric field gradients and quadrupole couplings", "method": {"name": "r²SCAN", "program": "dft", "known_error": "In our tests on 74 crystals, 83 quadrupole couplings of various elements lay typically 10% from the measured ones, and within 25% four times in five, though small ones can be far off."}, "notes": ["The gradients are for atoms at rest. Vzz is the tensor's principal value of largest size. A coupling is the size of eQVzz/h, for the isotope's tabulated quadrupole moment Q (Stone, IAEA, INDC(NDS)-0833, 2021).", "Spin–orbit coupling is left out, which can move the gradients at and beside In. In our tests it moved some heavy elements' by next to nothing, and Bi's in Bi₂Se₃ by over half."], "caution": "Some of these results are doubtful; see the notes after them.", "structure": {"cell": {"a": 4.452, "c": 4.489}, "sites": [["Mg", "1a", 0, 0, 0], ["In", "2e", 0, 0.5, 0.5], ["Ga", "1c", 0.5, 0.5, 0]], "relaxed_in": "r²SCAN", "starting_structure": "a calculated one from the Alexandria database"}, "values": {"sites": {"Mg": {"Vzz_1e21_V_per_m2": -0.13, "asymmetry": 0.0, "isotope": "25Mg", "quadrupole_coupling_size_MHz": 0.64, "highest_NQR_line_MHz": 0.192}, "In": {"Vzz_1e21_V_per_m2": 3.55, "asymmetry": 0.59, "isotope": "115In", "quadrupole_coupling_size_MHz": 66.3, "highest_NQR_line_MHz": 10.7}, "Ga": {"Vzz_1e21_V_per_m2": 2.05, "asymmetry": 0.0, "Vzz_axis": "along c", "isotope": "69Ga", "quadrupole_coupling_size_MHz": 8.49, "highest_NQR_line_MHz": 4.25}}}, "ground_state": {"method": "r²SCAN", "program": "dft", "energy_above_hull_meV_per_atom": 74, "magnetic_order": "none"}, "notes_on_the_results": {"notes": ["By Löwdin's projections, Ga's p orbital along the axis of Vzz holds 0.60 electrons, and the two across it 0.77 each on average. These counts move charge from anions to cations, so they compare only between sites with like neighbours, and to about 0.03 electron. In our tests an imbalance of under 0.2 electron followed the gradient poorly.", "At Mg and In, a coarser mesh of k-points may change the gradient by up to a quarter, or by 0.04 × 10²¹ V/m² where it is small."]}, "run_times": {"this_property": ["r²SCAN single point with electric field gradients (4 atoms, 11,016 k-points): 20 s on 16 vCPUs (Intel Xeon).", "r²SCAN single point with electric field gradients (4 atoms, 4,212 k-points): 64 s on 4 vCPUs (Intel Xeon).", "r²SCAN single point (4 atoms, 2,420 k-points): 36 s on 4 vCPUs (Intel Xeon).", "Together these used 12 vCPU-minutes."]}}